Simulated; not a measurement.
{"title": "Co-reactant's ligand exchange, on amorphous SiO₂ with 4.1 OH per nm²: first Sn(NMe₂)₄ binds at O–H and loses NMe₂ as HNMe₂; then the grafted group loses NMe₂ as HNMe₂ to another O–H; and in this step H₂O replaces the grafted group's NMe₂ with OH, releasing HNMe₂", "sort": "co-reactant's ligand exchange", "process": "Steps of this sort occur in a co-reactant's half-cycle of atomic layer deposition. These molecules and this surface are one of many combinations that were calculated for comparison, and need not be a working process.", "equation": "(O)₂Sn(NMe₂)₂* + H₂O → (O)₂Sn(NMe₂)(OH)* + HNMe₂", "notation": "A star marks what is bound to the surface. The atoms before a grafted atom count the surface's hydrogens that its ligands have taken, and it may be bonded to more. NMe₂ is dimethylamido.", "surface": "amorphous SiO₂ with 4.1 OH per nm², carrying the product of O–H* + Sn(NMe₂)₄ → O–Sn(NMe₂)₃* + HNMe₂, and then of O–H* + O–Sn(NMe₂)₃* → (O)₂Sn(NMe₂)₂* + HNMe₂. Its Sn atom is bonded to two O of the face's own", "molecules": ["Sn(NMe₂)₄, tetrakis(dimethylamido)tin (TDMASn)", "H₂O, water", "HNMe₂, dimethylamine"], "series": [{"series": "on several surfaces: first Sn(NMe₂)₄ binds at X–H and loses NMe₂ as HNMe₂; then the grafted group loses NMe₂ as HNMe₂ to another X–H; and in this step H₂O replaces the grafted group's NMe₂ with OH, releasing HNMe₂", "what_changes": "the surface", "here": "amorphous SiO₂ with 4.1 OH per nm²"}, {"series": "on amorphous SiO₂ with 4.1 OH per nm²: first M(NMe₂)₄ binds at O–H and loses NMe₂ as HNMe₂; then the grafted group loses NMe₂ as HNMe₂ to another O–H; and in this step H₂O replaces the grafted group's NMe₂ with OH, releasing HNMe₂", "what_changes": "the central atom M", "here": "Sn"}], "method": {"slab": "The slab was cut from a glass that the learned potential PET-MAD-S 1.6 quenched from the melt, and that r²SCAN+rVV10 relaxed to zero stress. Its lower part is held, and the cut bonds there are capped with H or OH. That potential chose which silanols to condense, and annealed the top, and r²SCAN+rVV10 then chose among several forms. This is one patch of 1.5 nm² of one glass, whose sites differ from each other and from other patches'. It has strained small rings, and hollows about 5 Å deep. The first exchange was kept to silanols with another Si's within 3.2 Å, so that a second is in reach. For this record DFT relaxed all but the 34 held atoms of the slab's 118 (SnSi₂₉C₄H₂₂N₂O₆₀), in a periodic cell of 12.05 by 12.04 Å at 91° (1.45 nm²) that is 27.5 Å high. Any DFT that went into making the slab beforehand, as for its lattice constants, was done in our DFT code, another plane-wave PAW code.", "dft": "Plane-wave PAW DFT in VASP 6.6.1, with a cutoff of 500 eV, the Γ point alone, Gaussian smearing of 0.01 eV and a dipole correction. Each gas is one molecule in a box, at the same cutoff. The PAW datasets are VASP's C_GW_new, H_GW, N_GW_new, O_GW_new, Si and Sn_d, whose projectors are applied in real space on slabs. Structures were converged on r²SCAN+rVV10's own forces, to 0.03 eV/Å unless a doubt says otherwise, by our optimiser, in which a learned potential only chooses the next point. Each energy is then a single point from a fresh start, with its total moment held at a whole number. Where a closed shell on a slab had orbitals that polarise easily, or a narrow gap, a start with opposed moments was tried too, and a triplet if that won, if the gap was narrow or, in r²SCAN+rVV10, if one atom had filled and empty levels close together. A molecule with a small gap was tried at other total moments. Other methods began from r²SCAN+rVV10's moments, and on a slab kept an open shell's total. The lowest state is given, and that search can miss a lower one. The values in HSE06-D3(BJ), rev-vdW-DF2 and RPBE are such single points on r²SCAN+rVV10's structures, and not those methods' own minima or saddles. RPBE has no dispersion term, so can put a state that dispersion binds, as it does a large adsorbed molecule, far too high. The values on a finer k-mesh are single points on the same structures. Short launches in RPBE start each run, seed its spins, and print the charges of r²SCAN+rVV10's orbitals, which they then hold still. Their energies and forces, of which VASP can warn, aren't used.", "search": "Paths were searched with the potential PET-MAD (PET-MAD-S 1.6, learned from r²SCAN without spin), with D3(BJ) added. From 6 choices of reacting atoms it relaxed 224 poses with the bonds half made, tried to climb from 32 of them to saddles, and drove the bonds from 20 other starts, and found 52 paths, repeats included. The choices were of these sorts: at the grafted Sn, with the molecule's hydrogen going straight to the NMe₂; at the grafted Sn, with the molecule's proton passed on by an OH bonded to one Si. A second learned potential made 183 further searches for saddles and relaxed 200 poses of the adsorbed gas. 10 of the lowest paths were then tried in DFT. The record gives one that runs downhill from the gas if there is one, and otherwise the lowest, preferring those without side reactions. Each saddle has a negative curvature in DFT, and was followed down on both sides. A lower path, or another reaction altogether, may exist. Any barrier between the gas and the path's start wasn't searched for in DFT.", "zero_point_terms": "They are harmonic, from the vibrations of 16 atoms at and around the reacting bonds, with all the others held. Each is for r²SCAN+rVV10's own states, and needn't suit a method whose value is between others. DFT's are from central differences of 0.03 Å, which soften the turning of an X–H, so that a free H₂'s or HF's reads up to about 200i cm⁻¹. "}, "known_errors": ["This sort of step missed our check against measurements. Against 4 measured apparent activation energies, of silanes with silica's OH and of water with Al–CH₃, with zero-point terms added, r²SCAN+rVV10 was off by 0.27 eV on average (31% of their mean size), and too low in 2. On the same structures the error was 0.26 eV (30%) in HSE06-D3(BJ), 0.28 eV (33%) in rev-vdW-DF2, 0.48 eV (56%) in RPBE. Of 5 differences over 0.3 eV between those cases, r²SCAN+rVV10 had the right sign in 3, and was off by 0.45 eV (55%) on average. One reference was measured in supercritical CO₂, and one is our slope through two measured rates. No barrier of a metal precursor, or on a nitride, was checked. As a rough test of energies, one molecule's ligand exchanges in r²SCAN+rVV10 released this share of a whole cycle's measured heat, which includes the film's condensation: 72% for Al₂O₃. These checks, and any counts of repeated searches, are from calculations in our DFT code, another code. On our DFT code's structures for 81 cases, VASP's barriers and energies differed from that code's by a mean 0.016 eV in r²SCAN+rVV10 (1.4% of their mean size), by 0.009 eV or less in HSE06-D3(BJ) and RPBE (under 1%), and by 0.031 eV in rev-vdW-DF2 (3%). In the 38 quickest of 64 cases that were repeated whole, r²SCAN+rVV10's values differed by a median 0.013 eV (1%). But three of those searches ended with another path or site, and had values up to fourfold, or 1.5 eV, apart.", "In 97 random steps of this kind, searched with one potential, a second search with twice the tries found a path more than 0.1 eV lower, or one with no barrier, in 16, where barriers averaged 0.9 eV. Three slower ones hadn't ended, and neither search can find a mechanism that wasn't among its routes.", "In our DFT code, a finer k-mesh moved barriers and reaction energies by under 0.01 eV on average (under 1%), and by 0.17 eV at most.", "Energies are electronic ones, extrapolated to no smearing, with no zero-point, thermal or entropy terms and no spin–orbit coupling. They hold for this slab and coverage, and the slab's size wasn't varied for this case."], "reacting_bonds": {"site_and_mechanism": "at the grafted Sn, with the molecule's hydrogen going straight to the NMe₂", "bonds_to_form": ["H120–N102", "Sn100–O119"], "bonds_to_break": ["O119–H120"], "bonds_free_to_break_or_stay": ["Sn100–N102"]}, "outcome": "One saddle was found on the path. The path's largest rise is from the path's end to the products apart.", "values": [{"quantity": "barrier", "definition": "The energy of the saddle less that of the path's start.", "eV": {"r²SCAN+rVV10": 0.19, "HSE06-D3(BJ)": 0.21, "rev-vdW-DF2": 0.15, "RPBE": 0.16, "r²SCAN+rVV10 on a finer k-mesh": 0.19}, "agreement": "The slab's 3 methods with dispersion span 0.06 eV, or 32% of r²SCAN+rVV10's value.", "zero_point_term_to_add_eV": {"r²SCAN+rVV10": -0.1}}, {"quantity": "saddle's energy from the gas", "definition": "The energy of the saddle less that of the reactants apart. It's negative where the saddle lies below the gas's level.", "eV": {"r²SCAN+rVV10": -0.62, "HSE06-D3(BJ)": -0.44, "rev-vdW-DF2": -0.51, "RPBE": -0.04, "r²SCAN+rVV10 on a finer k-mesh": -0.62}, "agreement": "The slab's 3 methods with dispersion agree on the sign, and span 0.18 eV, or 29% of r²SCAN+rVV10's value. RPBE, without dispersion, has the same sign as r²SCAN+rVV10.", "zero_point_term_to_add_eV": {"r²SCAN+rVV10": 0.02}}, {"quantity": "reverse barrier", "definition": "The energy of the saddle less that of the path's end.", "eV": {"r²SCAN+rVV10": 0.82, "HSE06-D3(BJ)": 0.8, "rev-vdW-DF2": 0.74, "RPBE": 0.71, "r²SCAN+rVV10 on a finer k-mesh": 0.82}, "agreement": "The slab's 3 methods with dispersion span 0.08 eV, or 10% of r²SCAN+rVV10's value.", "zero_point_term_to_add_eV": {"r²SCAN+rVV10": -0.16}}, {"quantity": "largest rise", "definition": "Each method's own largest rise from one state to a later one, between the reactants and the products, among the states that it calculated. In r²SCAN+rVV10 it's from the path's end to the products apart.", "eV": {"r²SCAN+rVV10": 1.23, "HSE06-D3(BJ)": 1.1, "rev-vdW-DF2": 1.08, "RPBE": 0.34, "r²SCAN+rVV10 on a finer k-mesh": 1.23}, "agreement": "The slab's 3 methods with dispersion span 0.15 eV, or 12% of r²SCAN+rVV10's value.", "zero_point_term_to_add_eV": {"r²SCAN+rVV10": -0.11}}, {"quantity": "adsorption energy", "definition": "The energy of the path's start less that of the reactants apart. It's negative where the gas binds, before it reacts. Only places near the reacting sites were searched.", "eV": {"r²SCAN+rVV10": -0.81, "HSE06-D3(BJ)": -0.65, "rev-vdW-DF2": -0.65, "RPBE": -0.2, "r²SCAN+rVV10 on a finer k-mesh": -0.81}, "agreement": "The slab's 3 methods with dispersion agree on the sign, and span 0.16 eV, or 20% of r²SCAN+rVV10's value. RPBE, without dispersion, has the same sign as r²SCAN+rVV10.", "zero_point_term_to_add_eV": {"r²SCAN+rVV10": 0.11}}, {"quantity": "reaction energy", "definition": "The energy of the products apart less that of the reactants apart. It's negative where the step releases energy. The surface after was relaxed from this path's end, and may not be in its lowest form.", "eV": {"r²SCAN+rVV10": -0.21, "HSE06-D3(BJ)": -0.14, "rev-vdW-DF2": -0.16, "RPBE": -0.41, "r²SCAN+rVV10 on a finer k-mesh": -0.21}, "agreement": "The slab's 3 methods with dispersion agree on the sign, and span 0.07 eV, or 33% of r²SCAN+rVV10's value. RPBE, without dispersion, has the same sign as r²SCAN+rVV10.", "zero_point_term_to_add_eV": {"r²SCAN+rVV10": 0.06}}, {"quantity": "reaction energy to the lowest product found", "definition": "The same equation's energy, to the lowest product of a separate search over sites and conformers, which a learned potential proposed and DFT relaxed. No path to that product was calculated. This case's series take this value. Its route or site, before it relaxed: at the grafted Sn, with the molecule's proton passed on by an OH bonded to one Si. In it O92 is bonded to H120 and Si71; Sn100 is bonded to O99, O119, N102 and O96; O119 is bonded to H121 and Sn100; H120 is bonded to O92.", "eV": {"r²SCAN+rVV10": -0.29, "HSE06-D3(BJ)": -0.24, "rev-vdW-DF2": -0.22, "RPBE": -0.55, "r²SCAN+rVV10 on a finer k-mesh": -0.28}, "agreement": "The slab's 3 methods with dispersion agree on the sign, and span 0.07 eV, or 24% of r²SCAN+rVV10's value. RPBE, without dispersion, has the same sign as r²SCAN+rVV10."}, {"quantity": "reaction energy before anything leaves", "definition": "The energy of the path's end less that of the reactants apart.", "eV": {"r²SCAN+rVV10": -1.44, "HSE06-D3(BJ)": -1.24, "rev-vdW-DF2": -1.24, "RPBE": -0.75, "r²SCAN+rVV10 on a finer k-mesh": -1.44}, "agreement": "The slab's 3 methods with dispersion agree on the sign, and span 0.20 eV, or 14% of r²SCAN+rVV10's value. RPBE, without dispersion, has the same sign as r²SCAN+rVV10.", "zero_point_term_to_add_eV": {"r²SCAN+rVV10": 0.17}}, {"quantity": "desorption energy of what leaves", "definition": "The energy of the products apart less that of the path's end. It includes the surface's relaxation afterwards, and no barrier to it was searched for.", "eV": {"r²SCAN+rVV10": 1.23, "HSE06-D3(BJ)": 1.1, "rev-vdW-DF2": 1.08, "RPBE": 0.34, "r²SCAN+rVV10 on a finer k-mesh": 1.23}, "agreement": "The slab's 3 methods with dispersion agree on the sign, and span 0.15 eV, or 12% of r²SCAN+rVV10's value. RPBE, without dispersion, has the same sign as r²SCAN+rVV10.", "zero_point_term_to_add_eV": {"r²SCAN+rVV10": -0.11}}], "rate_constants": {"about": "log₁₀ of rates in s⁻¹ over one saddle at one site, by harmonic transition-state theory. Each takes its method's energies, and r²SCAN+rVV10's quantum vibrations of the atoms that the zero-point terms cover, with those under 50 cm⁻¹ raised to that. The spread is that of the methods with dispersion. It isn't the whole error, since tunnelling, other paths, anharmonic motion and the other atoms' entropy are left out. None is given where a barrier is too low for the theory, or from a molecule that the method binds by under 3kT. They haven't been checked against measurements, and aren't rates of growth or etching.", "tables": [{"of": "From the path's start over the saddle. The molecule can desorb instead, so this doesn't rank gases by how readily they react. The products lie above this saddle, so the whole step can be far slower.", "rates": [{"celsius": 100, "log10_per_second": {"r²SCAN+rVV10": 11.4, "HSE06-D3(BJ)": 11.1, "rev-vdW-DF2": 11.9, "RPBE": null}, "spread_in_decades": 0.8}, {"celsius": 200, "log10_per_second": {"r²SCAN+rVV10": 11.6, "HSE06-D3(BJ)": 11.5, "rev-vdW-DF2": 12.1, "RPBE": null}, "spread_in_decades": 0.6}, {"celsius": 300, "log10_per_second": {"r²SCAN+rVV10": 11.8, "HSE06-D3(BJ)": 11.7, "rev-vdW-DF2": null, "RPBE": null}}, {"celsius": 400, "log10_per_second": {"r²SCAN+rVV10": 12.0, "HSE06-D3(BJ)": 11.8, "rev-vdW-DF2": null, "RPBE": null}}]}, {"of": "Backwards from the path's end over the saddle. The molecule can desorb instead, so this doesn't rank gases by how readily they react.", "rates": [{"celsius": 100, "log10_per_second": {"r²SCAN+rVV10": 3.6, "HSE06-D3(BJ)": 3.9, "rev-vdW-DF2": 4.7, "RPBE": 5.1}, "spread_in_decades": 1.1}, {"celsius": 200, "log10_per_second": {"r²SCAN+rVV10": 5.6, "HSE06-D3(BJ)": 5.8, "rev-vdW-DF2": 6.4, "RPBE": 6.7}, "spread_in_decades": 0.8}, {"celsius": 300, "log10_per_second": {"r²SCAN+rVV10": 6.8, "HSE06-D3(BJ)": 7.0, "rev-vdW-DF2": 7.6, "RPBE": 7.8}, "spread_in_decades": 0.8}, {"celsius": 400, "log10_per_second": {"r²SCAN+rVV10": 7.7, "HSE06-D3(BJ)": 7.9, "rev-vdW-DF2": 8.4, "RPBE": 8.5}, "spread_in_decades": 0.7}]}]}, "notes": ["The first path began above the adsorbed complex, and had its top at -0.41 eV from the reactants apart in r²SCAN+rVV10. So the potential also drove the step's bonds from that complex, and DFT tried the lowest of those paths. This record gives the second path. The first's last energy is -0.05 eV.", "HSE06-D3(BJ)'s exact exchange is on VASP's coarser grid (PRECFOCK = Fast). "], "states": {"about": "All of these are r²SCAN+rVV10's, unless a key names another method. An atom's number is its place in the cell, and a bonded neighbour is any atom within about 1.3 times the sum of the covalent radii, which at a saddle can be a mere contact. Energies count from the surface before the step, with any arriving gas far away. An imaginary wavenumber is from DFT's curvature along a direction that the optimiser's model gave, so its size is roughly a lower limit. Stiff vibrations are the harmonic ones above 1300 cm⁻¹, of the atoms around the reacting bonds alone. A slab's gap and edges are those of the whole thin slab at its k-points, surface states and underside included, so they aren't the material's own. Where a molecule has no bound empty level, its LUMO is a state of its box. The dipole is the whole cell's, and is positive where its positive end is on top. Bader's charges are from VASP's smooth valence density, in basins that critic2 found, and in tests lay up to 0.23 e from those of our DFT code (about 6% of Si's, and 10% of H's). ", "in_order": [{"state": "the surface before the step", "is": "a minimum", "lengths_Å": {"Sn100–N102": 2.03}, "bonded_neighbours_Å": {"Sn100": "O99 1.96, O96 2.01, N102 2.03, N111 2.05", "N102": "C103 1.46, C101 1.46, Sn100 2.03"}, "bader_charges_e": {"Sn100": 2.23, "N102": -1.22}, "gap_eV": {"r²SCAN+rVV10": 3.27, "HSE06-D3(BJ)": 4.35}, "band_edges_from_the_vacuum_eV": {"r²SCAN+rVV10": {"highest_filled": -5.63, "lowest_empty": -2.36}, "HSE06-D3(BJ)": {"highest_filled": -6.33, "lowest_empty": -1.99}}, "dipole_e_Å": 0.13}, {"state": "the arriving gas", "is": "a molecule of H₂O", "lengths_Å": {"O119–H120": 0.96}, "stiff_vibrations_per_cm": [1629, 3778, 3882], "bonded_neighbours_Å": {"O119": "H120 0.96, H121 0.96", "H120": "O119 0.96"}, "bader_charges_e": {"O119": -1.25, "H120": 0.62}, "homo_lumo_gap_eV": {"r²SCAN+rVV10": 7.19, "HSE06-D3(BJ)": 7.95}}, {"state": "the path's start", "is": "a minimum", "energy_eV": -0.81, "lengths_Å": {"H120–N102": 2.62, "Sn100–O119": 2.35, "O119–H120": 0.97, "Sn100–N102": 2.04}, "bonded_neighbours_Å": {"Sn100": "O99 2.01, O96 2.03, O119 2.35, N102 2.04, N111 2.06", "N102": "C103 1.46, C101 1.46, Sn100 2.04", "O119": "H120 0.97, H121 0.98, Sn100 2.35", "H120": "O119 0.97"}, "bader_charges_e": {"Sn100": 2.29, "N102": -1.24, "O119": -1.3, "H120": 0.67, "sum over the atoms from the gas": 0.05}, "gap_eV": {"r²SCAN+rVV10": 3.52, "HSE06-D3(BJ)": 4.55}, "dipole_e_Å": 0.22}, {"state": "the saddle", "is": "a saddle", "energy_eV": -0.62, "lengths_Å": {"H120–N102": 1.4, "Sn100–O119": 2.23, "O119–H120": 1.15, "Sn100–N102": 2.14}, "angles_deg": {"O119–H120–N102": 141, "Sn100–N102–H120": 76, "H120–O119–Sn100": 76, "N102–Sn100–O119": 67}, "imaginary_wavenumber_per_cm": 762, "bonded_neighbours_Å": {"Sn100": "O99 2.00, O96 2.01, O119 2.23, N111 2.05, N102 2.14", "N102": "C101 1.46, C103 1.46, Sn100 2.14", "O119": "H121 0.96, H120 1.15, Sn100 2.23", "H120": "O119 1.15"}, "bader_charges_e": {"Sn100": 2.32, "N102": -1.24, "O119": -1.3, "H120": 0.59}, "gap_eV": {"r²SCAN+rVV10": 3.98, "HSE06-D3(BJ)": 5.01}, "dipole_e_Å": 0.29}, {"state": "the path's end", "is": "a minimum", "energy_eV": -1.44, "lengths_Å": {"H120–N102": 1.02, "Sn100–O119": 2.0, "O119–H120": 2.22, "Sn100–N102": 2.26}, "bonded_neighbours_Å": {"Sn100": "O119 2.00, O99 2.02, O96 2.02, N111 2.07, N102 2.26", "N102": "H120 1.02, C101 1.48, C103 1.48, Sn100 2.26", "O119": "H121 0.96, Sn100 2.00", "H120": "N102 1.02"}, "bader_charges_e": {"Sn100": 2.37, "N102": -1.2, "O119": -1.28, "H120": 0.47}, "gap_eV": {"r²SCAN+rVV10": 4.05, "HSE06-D3(BJ)": 5.06}, "dipole_e_Å": 0.41}, {"state": "the surface after the step", "is": "a minimum", "lengths_Å": {"Sn100–O119": 1.96}, "stiff_vibrations_per_cm": [3778], "bonded_neighbours_Å": {"Sn100": "O119 1.96, O99 1.97, O96 1.98, N111 2.04", "O119": "H121 0.96, Sn100 1.96"}, "bader_charges_e": {"Sn100": 2.34, "O119": -1.24}, "gap_eV": {"r²SCAN+rVV10": 3.77, "HSE06-D3(BJ)": 4.84}, "band_edges_from_the_vacuum_eV": {"r²SCAN+rVV10": {"highest_filled": -6.69, "lowest_empty": -2.92}, "HSE06-D3(BJ)": {"highest_filled": -7.42, "lowest_empty": -2.58}}, "dipole_e_Å": -0.19}, {"state": "the leaving gas", "is": "a molecule of C₂H₇N", "lengths_Å": {"H120–N102": 1.01}, "bonded_neighbours_Å": {"N102": "H120 1.01, C103 1.45, C101 1.45", "H120": "N102 1.01"}, "bader_charges_e": {"N102": -1.14, "H120": 0.39}, "homo_lumo_gap_eV": {"r²SCAN+rVV10": 5.13, "HSE06-D3(BJ)": 5.61}}]}, "structures": {"about": "Positions in Å of the reacting groups and the atoms that hold them, with the vacuum along +z. The slab is periodic in its plane, so two bonded atoms may be printed a cell apart. The minima and saddles are r²SCAN+rVV10's.", "the path's start": "O96 8.43 5.11 15.66; O99 11.28 5.37 15.90; Sn100 9.80 4.81 17.13; C101 9.99 5.88 19.88; N102 9.65 6.29 18.52; C103 10.25 7.58 18.19; H104 9.56 6.60 20.59; H105 11.08 5.85 20.07; H106 9.58 4.90 20.10; H107 9.92 7.92 17.20; H108 11.35 7.59 18.21; H109 9.90 8.32 18.92; N111 10.58 2.94 17.53; O119 7.86 4.16 18.28; H120 7.39 5.00 18.34; H121 7.35 3.58 17.67", "the saddle": "O96 8.37 5.15 15.67; O99 11.27 5.37 15.89; Sn100 9.77 4.75 17.06; C101 10.79 6.21 19.53; N102 9.72 6.31 18.53; C103 9.55 7.68 18.04; H104 10.57 6.89 20.36; H105 11.77 6.48 19.11; H106 10.84 5.19 19.92; H107 8.71 7.74 17.36; H108 10.45 8.05 17.54; H109 9.35 8.34 18.90; N111 10.61 2.94 17.52; O119 8.10 4.53 18.52; H120 8.57 5.54 18.79; H121 7.21 4.58 18.17", "the path's end": "O96 8.44 5.10 15.61; O99 11.24 5.42 15.94; Sn100 9.75 4.69 17.09; C101 11.57 6.71 18.79; N102 10.16 6.41 18.49; C103 9.42 7.63 18.06; H104 11.64 7.49 19.55; H105 12.06 7.04 17.87; H106 12.06 5.81 19.15; H107 8.38 7.37 17.85; H108 9.88 8.03 17.17; H109 9.45 8.38 18.86; N111 10.78 2.94 17.48; O119 8.30 4.54 18.45; H120 9.69 6.04 19.31; H121 7.61 3.92 18.17"}, "run_times": ["search for the lowest product with the learned potential PET-MAD and D3(BJ), 3 runs (121 to 138 atoms): 522 to 930 s each on 16 vCPUs (AMD EPYC, Intel Xeon).", "first guesses at the step's saddles with the learned potential PET-MAD and D3(BJ), 3 runs (121 to 138 atoms): 434 to 857 s each on 16 vCPUs (AMD EPYC, Intel Xeon).", "relaxations with a learned potential, and not DFT, 4 runs (111 to 128 atoms): 26 to 69 s each on one shared H100.", "checks of the proposed structures with the learned potential PET-MAD and D3(BJ), 4 runs (121 to 138 atoms): 95 to 455 s each on 8 vCPUs (AMD EPYC, Intel Xeon).", "search for the step's paths with the learned potential PET-MAD and D3(BJ) (121 atoms): 4,239 s on 16 vCPUs (AMD EPYC).", "searches for saddles and their ends with a learned potential, and not DFT, 3 runs (121 atoms): 15 to 262 s each on one shared H100.", "search for paths from the adsorbed complex with the learned potential PET-MAD and D3(BJ) (121 atoms): 2,849 s on 8 vCPUs (Intel Xeon).", "single points of a molecule or a capped cluster in HSE06-D3(BJ), ωB97M-V, r²SCAN+rVV10, in a triple-zeta basis, in PySCF, 2 runs (3 to 10 atoms): 15 to 39 s each on 8 vCPUs (AMD EPYC, Intel Xeon).", "CCSD(T) of a molecule or a capped cluster in a triple-zeta basis, with MP2 in a quadruple-zeta one, in PySCF (3 atoms): 9 s on 8 vCPUs (AMD EPYC)."]}